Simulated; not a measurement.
{"material": "amorphous SiO₂/largely crystalline HfO₂ with an oxide layer of 50% Ge and 50% Sr", "family": "dipole layers between amorphous silica and largely crystalline hafnia", "design": {"dopant": "Ge", "codopant": "Sr", "share": 50}, "added_cations_1e14_per_cm2": {"Ge": 3.63, "Sr": 3.63}, "method": "Learned potentials made this structure. NEP89 quenched the two films, and PET-MAD relaxed them, and then, with every mass set to 25 u, melted the middle of the stack at 5000 K, held it at 3200 K for 4.5 ps, cooled it to 1400 K in 9 ps and then to 100 K, and relaxed it. r²SCAN at 500 eV (PAW, Γ point, dipole correction) then relaxed it for up to 12 steps, towards 0.12 eV/Å. Atoms tagged 0 stayed where the potentials put them, and those tagged 2 moved as one body. The undoped stacks' and crystalline oxides' values were calculated beforehand in the DFT code, with the same PAW files. A threshold shift is the vacuum step of a blank, which is the same stack with a layer of HfO₂, less this stack's.", "check_against_measurements": "This method missed its check: for six elements, differences between mean shifts were 0.32 V off, where 0.25 was allowed and predicting no change gives 0.44. That supports a large change's direction, and not its size. The other quantities are unchecked. No measured shift was compared for Ge. Measured with Sr alone, in other stacks: the most negative of five caps of unknown dose (Kirsch et al., Applied Physics Letters, 2008), whose shifts were 0.25 to 0.6 V in size (Sivasubramani et al., VLSI Symposium 2007).", "limits": "There is no silicon channel, gate metal or fixed charge, and the layer was put at the interface by hand. The potentials have no explicit long-range electrostatics. PET-MAD's energies favour large dipoles more than r²SCAN's do, so it probably exaggerates differences between layers. The slab's free faces can set its gap. The melt's height is fixed by an assumed volume for each oxide, which the added thickness mostly repeats.", "note": "This is one small glass. Its step scatters from glass to glass by 0.6 to 1.2 V, depending on the layer, so only the mean of many is a prediction. A state's shares are as the DFT code divides it among the atoms, and another division would give other shares.", "zero_of_the_shifts": "The blank only adds HfO₂ to HfO₂, which should shift nothing, yet its vacuum step lies 0.26 ± 0.05 V from that of the stack with no layer, for an unknown cause. So the zero of these shifts is unsure by about that much, and those from the blank were mostly more negative than the measured ones.", "threshold_shift_of_all_cells_V": {"mean": -0.64, "standard_error": 0.074, "cells": 128, "mean_from_the_stack_with_no_layer": -0.375}, "r2SCAN": {"vacuum_step_hafnia_less_silica_eV": 1.454, "slab_gap_eV": 2.993, "highest_filled_state_shares": {"O": 0.95, "Si": 0.0, "Hf": 0.05, "Sr": 0.0, "Ge": 0.0}, "lowest_empty_state_shares": {"O": 0.72, "Si": 0.22, "Hf": 0.0, "Sr": 0.03, "Ge": 0.02}, "threshold_shift_V": -3.35, "largest_force_left_eV_per_angstrom": 0.116, "dopants": {"Ge": {"effective_coordination_number": 4.01, "oxygen_bond_angstrom": 1.763, "share_of_its_oxygens_on_Si": 0.38, "share_of_its_oxygens_on_Hf": 0.56}, "Sr": {"effective_coordination_number": 6.15, "oxygen_bond_angstrom": 2.565, "share_of_its_oxygens_on_Si": 0.74, "share_of_its_oxygens_on_Hf": 0.33}}, "Si_O_Si_bridges": 41, "oxygens_on_one_Si": 14, "O_O_bonds": 0}, "structure_from_the_learned_potentials": {"cell_angstrom": [10.5, 10.5, 29.0], "elements": "O O O O Si Si O Si Si Si Si O O Si O O O O Si O O O Si O O O Si Si O Si Si Si Si O O O O Si O O O Si O Si O O O O Si O O O O O O Si Si O Si O O O O O Si O O O O Si O O Hf O O O O O O O O O O O O O O Hf O Hf O Hf O O Hf O O O O O Hf Hf O Hf O O O O O Hf O Hf Hf Hf O Hf O Hf O Hf O O O O O O Hf Hf Hf O Hf O O O Hf Hf Hf O O O O Hf Hf O O O Sr Ge O O Ge Sr O O O O O Sr Sr Ge O O O Ge", "tags": "11100110101111110100100100100100010101110111101110000011010011101010010111211112112221122211221212112121222222211222121212121112221211212112111211111111111111111111", "positions_angstrom": [[1.373, 4.267, 11.194], [9.985, 9.11, 12.283], [1.014, 6.633, 10.21], [1.158, 9.436, 7.246], [10.282, 9.322, 8.052], [4.342, 6.544, 16.259], [2.171, 1.847, 15.451], [3.871, 9.848, 6.56], [1.738, 4.815, 12.715], [7.702, 5.45, 6.512], [4.212, 0.072, 9.386], [4.711, 7.844, 15.337], [1.764, 8.732, 11.419], [8.417, 8.755, 12.583], [3.227, 1.336, 13.034], [8.344, 7.187, 12.433], [6.388, 6.367, 6.312], [0.702, 0.766, 11.477], [8.786, 3.986, 8.905], [4.925, 8.612, 6.39], [10.232, 4.662, 9.088], [4.45, 1.598, 8.882], [5.206, 7.167, 7.073], [7.649, 9.423, 11.266], [5.641, 7.363, 8.638], [8.546, 9.056, 5.472], [3.956, 9.248, 14.919], [4.771, 2.083, 7.368], [7.656, 3.997, 5.777], [1.114, 5.058, 9.792], [1.164, 9.407, 5.634], [3.706, 4.853, 7.968], [9.131, 0.048, 5.875], [4.748, 4.984, 9.208], [3.899, 6.18, 7.033], [8.288, 3.661, 10.388], [9.299, 10.493, 7.505], [7.692, 2.608, 11.537], [3.644, 9.186, 13.24], [2.434, 6.311, 12.402], [9.624, 7.906, 7.592], [0.484, 9.694, 11.161], [6.546, 2.822, 16.578], [6.505, 0.034, 10.957], [5.679, 9.926, 9.7], [0.422, 7.996, 5.226], [3.635, 7.219, 10.249], [6.099, 6.366, 11.056], [5.036, 6.447, 9.912], [3.931, 3.467, 7.136], [6.352, 2.299, 7.236], [4.395, 0.877, 6.325], [0.125, 0.099, 5.168], [2.744, 9.601, 5.375], [6.973, 1.51, 10.545], [3.117, 2.404, 14.258], [9.46, 7.758, 5.956], [8.724, 1.55, 12.296], [7.792, 2.586, 6.582], [8.871, 6.288, 5.736], [2.431, 9.232, 15.539], [6.892, 3.336, 12.668], [0.005, 6.446, 16.136], [8.246, 1.367, 5.593], [3.929, 0.042, 12.388], [8.867, 2.793, 7.794], [3.451, 0.036, 10.807], [2.251, 5.004, 8.667], [7.91, 5.144, 8.117], [2.269, 7.248, 11.076], [3.472, 9.816, 8.148], [10.398, 9.401, 9.655], [1.766, 2.624, 17.772], [4.604, 2.8, 14.779], [1.432, 9.523, 23.829], [8.48, 6.016, 20.296], [10.027, 9.149, 15.931], [5.835, 4.034, 19.219], [5.347, 5.306, 15.733], [6.675, 6.025, 23.831], [10.26, 6.154, 18.647], [3.228, 2.485, 20.112], [1.747, 7.773, 22.012], [9.49, 9.528, 23.779], [9.486, 6.032, 23.786], [0.283, 1.16, 17.467], [0.406, 2.675, 19.425], [5.527, 0.775, 23.4], [4.277, 4.282, 21.819], [8.119, 6.028, 22.31], [8.303, 0.914, 18.324], [3.689, 7.826, 19.397], [4.277, 0.775, 21.814], [7.002, 4.277, 22.016], [8.773, 6.058, 16.962], [7.001, 0.776, 22.015], [1.97, 4.517, 18.668], [4.233, 6.035, 23.777], [3.308, 6.049, 20.257], [0.108, 3.054, 13.526], [5.531, 4.277, 23.403], [3.993, 0.598, 19.522], [7.001, 7.777, 22.018], [3.941, 4.282, 19.566], [1.75, 0.775, 22.012], [9.529, 0.777, 21.825], [9.489, 2.526, 23.78], [6.676, 9.527, 23.832], [1.747, 4.279, 22.006], [2.865, 9.524, 22.296], [4.234, 9.528, 23.769], [9.884, 0.882, 19.492], [1.008, 0.109, 15.978], [0.284, 0.775, 23.406], [9.528, 4.279, 21.826], [5.526, 7.776, 23.404], [3.805, 3.504, 17.466], [0.285, 4.276, 23.407], [8.412, 2.69, 20.184], [0.282, 7.774, 23.41], [2.086, 7.692, 18.289], [1.431, 6.022, 23.83], [0.042, 9.523, 19.447], [1.432, 2.529, 23.823], [7.2, 9.894, 16.456], [2.934, 9.541, 20.226], [7.12, 2.716, 18.559], [2.867, 6.027, 22.298], [8.117, 9.527, 22.308], [4.234, 2.528, 23.768], [9.646, 4.389, 19.729], [6.675, 2.526, 23.827], [2.83, 0.906, 17.982], [0.798, 3.936, 16.373], [8.119, 2.526, 22.306], [9.434, 7.883, 19.674], [2.866, 2.528, 22.294], [8.04, 9.399, 20.162], [8.499, 4.286, 18.052], [9.529, 7.774, 21.826], [5.882, 1.113, 18.965], [1.509, 6.037, 17.445], [6.98, 9.813, 18.476], [4.276, 7.775, 21.816], [2.808, 6.165, 15.879], [8.216, 7.853, 18.027], [6.67, 1.209, 14.623], [10.366, 4.219, 14.914], [5.57, 0.2, 12.288], [4.759, 0.057, 15.163], [5.044, 3.626, 16.27], [6.919, 5.588, 13.605], [5.101, 9.233, 18.887], [7.868, 7.175, 15.486], [2.693, 3.81, 13.502], [8.723, 4.629, 15.249], [0.57, 5.384, 13.709], [0.972, 7.699, 14.296], [8.062, 7.159, 9.998], [10.356, 1.46, 12.907], [7.962, 9.469, 13.95], [0.141, 0.406, 14.214], [4.548, 6.644, 17.855], [8.316, 8.855, 15.654]]}, "structure_after_r2SCAN": {"cell_angstrom": [10.5, 10.5, 29.0], "elements": "O O O O Si Si O Si Si Si Si O O Si O O O O Si O O O Si O O O Si Si O Si Si Si Si O O O O Si O O O Si O Si O O O O Si O O O O O O Si Si O Si O O O O O Si O O O O Si O O Hf O O O O O O O O O O O O O O Hf O Hf O Hf O O Hf O O O O O Hf Hf O Hf O O O O O Hf O Hf Hf Hf O Hf O Hf O Hf O O O O O O Hf Hf Hf O Hf O O O Hf Hf Hf O O O O Hf Hf O O O Sr Ge O O Ge Sr O O O O O Sr Sr Ge O O O Ge", "tags": "11100110101111110100100100100100010101110111101110000011010011101010010111211112112221122211221212112121222222211222121212121112221211212112111211111111111111111111", "positions_angstrom": [[1.285, 4.382, 11.133], [10.003, 9.165, 12.239], [0.987, 6.732, 10.074], [1.158, 9.436, 7.246], [10.282, 9.322, 8.052], [4.221, 6.786, 16.097], [2.12, 2.09, 15.323], [3.871, 9.848, 6.56], [1.675, 4.988, 12.618], [7.702, 5.45, 6.512], [4.217, 0.076, 9.387], [4.743, 8.138, 15.35], [1.76, 8.839, 11.293], [8.424, 8.871, 12.591], [3.2, 1.518, 12.891], [8.311, 7.304, 12.396], [6.388, 6.367, 6.312], [0.642, 0.874, 11.376], [8.786, 3.986, 8.905], [4.925, 8.612, 6.39], [10.219, 4.706, 8.996], [4.45, 1.598, 8.882], [5.206, 7.167, 7.073], [7.665, 9.508, 11.241], [5.641, 7.363, 8.638], [8.546, 9.056, 5.472], [3.94, 9.493, 14.881], [4.771, 2.083, 7.368], [7.656, 3.997, 5.777], [1.07, 5.139, 9.726], [1.164, 9.407, 5.634], [3.706, 4.853, 7.968], [9.131, 0.048, 5.875], [4.748, 4.997, 9.202], [3.899, 6.18, 7.033], [8.335, 3.705, 10.398], [9.299, 10.493, 7.505], [7.706, 2.651, 11.528], [3.577, 9.332, 13.215], [2.416, 6.44, 12.28], [9.624, 7.906, 7.592], [0.463, 9.796, 11.119], [6.474, 3.15, 16.364], [6.518, 0.103, 10.927], [5.7, 9.961, 9.673], [0.422, 7.996, 5.226], [3.609, 7.276, 10.139], [6.048, 6.409, 11.064], [5.007, 6.469, 9.903], [3.931, 3.467, 7.136], [6.352, 2.299, 7.236], [4.395, 0.877, 6.325], [0.125, 0.099, 5.168], [2.744, 9.601, 5.375], [7.008, 1.569, 10.497], [3.074, 2.576, 14.127], [9.46, 7.758, 5.956], [8.719, 1.599, 12.305], [7.792, 2.586, 6.582], [8.871, 6.288, 5.736], [2.458, 9.467, 15.543], [6.865, 3.398, 12.614], [-0.042, 6.747, 15.916], [8.246, 1.367, 5.593], [3.926, 0.181, 12.377], [8.867, 2.793, 7.794], [3.459, 0.085, 10.79], [2.251, 5.004, 8.667], [7.91, 5.144, 8.117], [2.234, 7.351, 10.952], [3.472, 9.816, 8.148], [10.349, 9.437, 9.638], [1.641, 2.991, 17.621], [4.564, 3.032, 14.584], [1.246, 9.94, 23.575], [8.326, 6.439, 20.021], [10.014, 9.464, 15.934], [5.7, 4.419, 18.973], [5.215, 5.566, 15.557], [6.489, 6.442, 23.578], [10.18, 6.506, 18.436], [3.054, 2.878, 19.772], [1.561, 8.189, 21.758], [9.304, 9.945, 23.525], [9.3, 6.449, 23.533], [0.116, 1.582, 17.293], [0.278, 3.094, 19.263], [5.341, 1.192, 23.146], [4.091, 4.699, 21.565], [7.933, 6.445, 22.056], [8.14, 1.309, 18.118], [3.509, 8.236, 19.204], [4.091, 1.192, 21.56], [6.816, 4.694, 21.762], [8.736, 6.323, 16.734], [6.816, 1.193, 21.762], [1.88, 4.902, 18.43], [4.047, 6.452, 23.523], [3.075, 6.46, 20.027], [-0.011, 3.173, 13.462], [5.345, 4.693, 23.15], [3.811, 0.994, 19.263], [6.815, 8.194, 21.764], [3.812, 4.731, 19.312], [1.564, 1.192, 21.758], [9.343, 1.193, 21.572], [9.303, 2.943, 23.527], [6.49, 9.944, 23.578], [1.561, 4.696, 21.752], [2.679, 9.941, 22.042], [4.048, 9.944, 23.515], [9.727, 1.312, 19.283], [1.058, 0.356, 16.053], [0.098, 1.191, 23.153], [9.342, 4.696, 21.573], [5.34, 8.193, 23.15], [3.685, 3.769, 17.246], [0.099, 4.692, 23.154], [8.271, 3.082, 19.959], [0.096, 8.19, 23.156], [1.92, 8.151, 18.061], [1.245, 6.438, 23.576], [-0.113, 9.951, 19.273], [1.246, 2.945, 23.569], [7.112, 10.206, 16.28], [2.77, 9.951, 19.983], [6.99, 3.103, 18.352], [2.681, 6.443, 22.045], [7.931, 9.944, 22.054], [4.048, 2.944, 23.514], [9.52, 4.791, 19.524], [6.49, 2.943, 23.574], [2.584, 1.126, 17.713], [0.727, 4.243, 16.206], [7.933, 2.943, 22.052], [9.309, 8.283, 19.423], [2.68, 2.945, 22.04], [7.846, 9.727, 19.895], [8.396, 4.614, 17.845], [9.343, 8.19, 21.572], [5.701, 1.489, 18.71], [1.45, 6.443, 17.255], [6.793, 10.244, 18.263], [4.09, 8.192, 21.562], [2.698, 6.516, 15.603], [8.214, 8.249, 17.677], [6.696, 1.44, 14.511], [10.293, 4.427, 14.749], [5.57, 0.296, 12.237], [4.709, 0.343, 14.961], [4.936, 3.877, 16.073], [6.864, 5.718, 13.528], [4.918, 9.577, 18.596], [7.781, 7.419, 15.322], [2.608, 3.974, 13.39], [8.662, 4.86, 15.087], [0.479, 5.581, 13.54], [1.014, 8.004, 14.171], [8.039, 7.22, 10.04], [10.38, 1.537, 12.896], [8.036, 9.652, 13.921], [0.393, 0.459, 14.099], [4.235, 6.762, 17.723], [8.302, 9.069, 15.719]]}, "run_times": ["melt and quench of 2 cells with the learned potential PET-MAD, 64 runs (164 atoms): 3,518 to 6,139 s each on 4 vCPUs (AMD EPYC).", "r²SCAN relaxation, 128 runs (164 atoms): 112 to 991 s each on 16 vCPUs (AMD EPYC, Intel Xeon).", "HSE06 single point, 4 runs (164 atoms): 433 to 729 s each on 16 vCPUs (AMD EPYC, Intel Xeon)."]}